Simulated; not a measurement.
{"formula": "Ti6TaBi", "space_group": "Amm2", "property": "relaxed structure and formation energy", "method": {"name": "r²SCAN", "program": "our DFT code", "known_error": "On alloys and other crystals with few anions or none in our tests, it missed measured formation enthalpies by 0.05 eV per atom and volumes by 1.5% on average. Its competing phases and elements may have used any of our builds. Put on one zero, their energies agreed within 0.13 meV per atom in nine of ten, but about one magnetic run in fifty ended in another state."}, "notes": ["The values with spin–orbit coupling rest on a further run, with no atom moved and the spins started along c. All the others leave it out. In our tests on six compounds, our DFT code and VASP differed by 0.01 eV per atom on average in the coupling's effect on the formation energy.", "The hull is built from a list of measured and predicted phases of these elements, in the same method. Most of those were relaxed by a learned potential and then loosely by DFT, which in a few left the potential's cell as it was.", "In our tests the cohesive energies of 22 transition metals missed by 0.4 eV per atom on average, and a compound carries its elements' errors in proportion.", "Without spin–orbit coupling, which lowers free atoms of Tl, Pb, Bi and Po, the cohesive energy is too high.", "The states at the Fermi level are averaged over about 0.1 eV.", "A label such as Ti1 counts that element's sites, in the structure's order.", "The formation energy is relative to ω-Ti (lower in r²SCAN than its usual form), bcc Ta and rhombohedral Bi.", "Our list of phases has no other structure of this formula, so none was compared.", "r²SCAN can give a metal moments that are too large, or that the real one lacks, and can choose the wrong order."], "caution": "Some of these results are doubtful; see the notes after them.", "values": {"formation_energy_eV_per_atom": -0.038, "energy_above_hull_meV_per_atom": 58, "cohesive_energy_eV_per_atom": 4.83, "band_gap_eV": 0.0, "states_at_fermi_level_per_eV_per_atom": 0.88, "unenhanced_sommerfeld_coefficient_mJ_per_K2_per_mol_of_atoms": 2.06, "density_g_per_cm3": 7.68, "volume_Å3_per_atom": 18.3, "magnetic_order": "antiferromagnetic", "kind_of_order_is_decided_in_this_method": true, "net_moment_μB_per_formula_unit": 0.0, "formation_energy_with_spin_orbit_eV_per_atom": -0.02, "band_gap_with_spin_orbit_eV": 0.0, "states_at_fermi_level_with_spin_orbit_per_eV_per_atom": 0.88, "dimensions_of_bonding": 3, "is_polar": true, "nearest_neighbours_Å": {"Ti–Ti": 2.73, "Ti–Ta": 2.76, "Ti–Bi": 2.89}, "neighbours": {"Ti1": "10 Ti at 2.73 to 3.21 Å, 2 Ta at 3.29 Å and 2 Bi at 3.43 Å", "Ti2": "10 Ti (4 at 2.78, 4 at 2.89 and 2 at 3.21 Å), 2 Bi at 3.29 Å and 2 Ta at 3.36 Å", "Ti3": "9 Ti at 2.73 to 3.39 Å, 2 Ta at 2.76 and 3.03 Å and 2 Bi at 2.95 Å", "Ti4": "2 Ta at 2.84 Å, 10 Ti at 2.89 to 3.39 Å and 2 Bi at 2.89 Å", "Ta": "12 Ti at 2.76 to 3.36 Å and 2 Bi at 3.35 Å", "Bi": "12 Ti at 2.89 to 3.43 Å and 2 Ta at 3.35 Å"}, "lowest_mixture_of_other_formulas": [{"formula": "Ti3Bi", "space_group": "C2/m", "share_of_atoms": 0.5, "formation_energy_eV_per_atom": -0.189, "structure_is_from": "our own calculations"}, {"formula": "Ti", "share_of_atoms": 0.375}, {"formula": "Ta", "space_group": "P-42_1m", "share_of_atoms": 0.125, "formation_energy_eV_per_atom": -0.01, "lies_below_the_elements_reference": true, "structure_is_from": "the Materials Project"}], "energy_above_that_mixture_meV_per_atom": 58}, "structure": {"cell": {"a": 4.687, "b": 6.571, "c": 9.51}, "sites": [["Ti", "2a", 0, 0, 0], ["Ti", "2b", 0.5, 0, 0.2312], ["Ti", "4d", 0, 0.2272, 0.2409], ["Ti", "4e", 0.5, 0.2438, 0.484], ["Ta", "2a", 0, 0, 0.4847], ["Bi", "2b", 0.5, 0, 0.7371]], "relaxed_in": "r²SCAN", "before_relaxation": {"source": "a calculated one from the Alexandria database", "space_group": "Amm2", "cell": {"a": 4.56, "b": 6.708, "c": 9.521}, "sites": [["Ti", "2a", 0, 0, 0], ["Ti", "2b", 0.5, 0, 0.21], ["Ti", "4d", 0, 0.2216, 0.2372], ["Ti", "4e", 0.5, 0.2394, 0.4721], ["Ta", "2a", 0, 0, 0.4788], ["Bi", "2b", 0.5, 0, 0.7273]]}}, "notes_on_the_results": {"notes": ["DFT reaches this structure both by itself and after a learned potential has taken the relaxation's first steps. No distortion of lower symmetry was looked for, except any that an order of spins or orbitals brings, so the crystal may be unstable against one.", "A non-collinear magnetic order, of which none was calculated, is likely to be lower.", "In its magnetic order, a distortion shifts atoms by up to 0.02 Å, which is averaged out in the structure that is given."]}, "run_times": {"relaxation_and_ground_state": ["The learned potential PET-MAD, first guess at the structure, which DFT may not use (8 atoms): 10 s on 4 vCPUs (Intel Xeon).", "Our DFT code, r²SCAN single point, 2 runs (8 atoms, spin-polarised): 66 s (75 k-points) and 4.9 min (72 k-points) on 4 vCPUs (Intel Xeon).", "Our DFT code, r²SCAN single point, 2 runs (8 atoms, 288 k-points, spin-polarised, light settings): 88 to 90 s each on 16 vCPUs (Intel Xeon).", "Our DFT code, r²SCAN relaxation, 5 runs (spin-polarised): from 12 s (8 atoms, 256 k-points, 4 steps) to 2.0 min (8 atoms, 240 k-points, 10 steps) on 16 vCPUs, summing to 5.4 min.", "Our DFT code, r²SCAN relaxation (8 atoms, 96 k-points, spin-polarised, 7 steps): 7.0 min on 4 vCPUs (Intel Xeon).", "Our DFT code, r²SCAN single point, 19 runs (8 atoms, light settings): from 25 s (288 k-points) to 2.7 min (288 k-points, spin-polarised) on 4 vCPUs (Intel Xeon), summing to 24 min.", "Our DFT code, r²SCAN single point, 36 runs (spin-polarised): from 9 s (8 atoms, 288 k-points, light settings) to 76 s (16 atoms, 144 k-points, light settings) on 16 vCPUs, summing to 21 min.", "Our DFT code, r²SCAN single point with band energies (16 atoms, 336 k-points, bands at 234 k-points, spin-polarised): 60 s on 16 vCPUs (AMD EPYC).", "Our DFT code, r²SCAN single point with density of states (16 atoms, 80 k-points, 640-point k-mesh for the density of states, spin-polarised): 78 s on 16 vCPUs (Intel Xeon).", "Our DFT code, r²SCAN+SOC single point with density of states (16 atoms, 80 k-points, 640-point k-mesh for the density of states): 4.8 min on 16 vCPUs (Intel Xeon).", "Together these used 12 vCPU-hours."]}}